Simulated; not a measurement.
{"formula": "Y3Ga5O12", "space_group": "Ia-3d", "property": "the elastic constants, and the bulk, shear and Young's moduli, in a hybrid", "method": {"name": "small strains in a hybrid, starting from the crystal as relaxed in HSEsol", "program": "dft", "run_in": "HSEsol", "as_run": ["The DFT code strained the relaxed crystal in HSEsol. Its stresses are corrected for a coarse k-mesh by runs of r²SCAN."], "in_general": "The crystal is strained slightly along each independent direction, in the hybrid that relaxed it and its own magnetic order. Each cell's atoms are relaxed on a coarse k-mesh, and r²SCAN's change of stress on a fine one corrects for that, except in a magnetic or correlated insulator, or where a strain nearly closes r²SCAN's gap. The moduli are Hill's means at 0 K. The DFT code relaxes the crystal and each strained cell's atoms, and gives the stresses. Our own scripts combine them and fit the constants."}, "notes": ["The DFT code strained the relaxed crystal in HSEsol. Its stresses are corrected for a coarse k-mesh by runs of r²SCAN."], "values": {"bulk_modulus_in_GPa": 186, "shear_modulus_in_GPa": 94, "Young's_modulus_in_GPa": 242}, "structure": {"cell": {"a": 12.175}, "sites": [["Y", "24c", 0.125, 0, 0.25], ["Ga", "16a", 0, 0, 0], ["Ga", "24d", 0.375, 0, 0.25], ["O", "96h", 0.0275, 0.0556, 0.65]], "relaxed_in": "HSEsol", "starting_structure": "a measured one from the Crystallography Open Database"}, "notes_on_the_results": {"notes": ["Elastic constants in GPa (atoms relaxed under strains of about 1%): C₁₁ = 304, C₁₂ = 126, C₄₄ = 97.9.", "A polycrystal, by Hill's mean: bulk modulus 186 GPa, shear modulus 94.2 GPa, Young's modulus 242 GPa, Poisson's ratio 0.28.", "Held at the hybrid's lattice and not its own, and with its atoms relaxed, r²SCAN gives a bulk modulus of 198 GPa and a shear modulus of 93.1 GPa."]}, "run_times": {"this_calculation": ["r²SCAN relaxation in a fixed cell for the elastic constants, 3 runs (80 atoms, 3×3×3 k-mesh, 4 steps): 56 s to 1.7 min each on 16 vCPUs (AMD EPYC), summing to 3.6 min.", "HSEsol relaxation in a fixed cell for the elastic constants, 2 runs (80 atoms, 2 k-points, 4 steps): 6.4 to 8.6 min each on 16 vCPUs (AMD EPYC).", "r²SCAN single point for the elastic constants, 2 runs (80 atoms, 2 k-points): 18 to 19 s each on 4 vCPUs (AMD EPYC).", "r²SCAN single point for the elastic constants, 2 runs (80 atoms, 3×3×3 k-mesh): 14 to 58 s each on 16 vCPUs (AMD EPYC).", "Together these used 5.3 vCPU-hours."]}}